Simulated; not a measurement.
{"formula": "La4ThP5", "space_group": "I4/m", "property": "orbital make-up of the electronic states", "method": {"name": "r²SCAN+rVV10, with Löwdin's projections of the states", "program": "our DFT code", "known_error": "In our tests on 61 crystals, our DFT code and VASP agreed within 0.05 eV on a centre and 1 point on a share nine times in ten, but another choice of orbitals often changes a share by 10 to 60% of itself, and typically moves a centre by 0.1 eV, or by 0.3 for an early metal's d and 0.7 for a metal's p."}, "notes": ["Our DFT code projects the states on free atoms' orbitals, made orthogonal by Löwdin's method, and our own script averages over energy, so counts and shares are approximate.", "A shell's centre is the mean energy of the middle 80% of its filled states, over all its element's atoms, and its marks are the means around their 10% and 90% points. Its count includes its share of the bonds, so a formally empty shell has one too.", "Energies are from the Fermi level, and states are counted down to −12 eV, or −17 for La 5d, Th 6d and P 3p. A shell may have gaps between its marks, so its centre is a mean and needn't be a level. Weight in a distant band can pull a mark far out, and the centre too.", "Densities of states are of both spins, and are converged to about 5%, except beside narrow peaks and in dips. Those at the Fermi level are averaged over about 0.1 eV, so beside a steep edge they take in its tail.", "The rest of the states lies in shells that aren't named, such as most elements' outer s, or in no orbital, as between the atoms. Most metals' empty p shells aren't projected on, so their neighbours' counts and shares take in part of that weight.", "The d shells of La and Th are wide enough to take in part of the neighbours' states, so their weight in the filled states and at the Fermi level can be too high.", "The f shell of La is empty in the free atom, so its count is mixed in from other states, and its weight in the filled states and at the Fermi level depends much on the projection.", "The f shell of Th is empty in the free atom, so its count is mixed in from other states, and its weight in the filled states and at the Fermi level depends much on the projection.", "These states are calculated without spin–orbit coupling, which would split Th 5f and Th 6d."], "structure": {"cell": {"a": 9.492, "c": 5.998}, "sites": [["La", "8h", 0.1992, 0.4011, 0], ["Th", "2a", 0, 0, 0], ["P", "2b", 0, 0, 0.5], ["P", "8h", 0.0975, 0.7072, 0]], "relaxed_in": "r²SCAN+rVV10", "starting_structure": "a calculated one from the Alexandria database"}, "values": {"filled_shells": {"La 5d": {"electrons_per_atom": 2.0, "centre_eV": null, "lower_mark_eV": null, "upper_mark_eV": -1.2}, "La 4f": {"electrons_per_atom": 0.2, "centre_eV": -2.0, "lower_mark_eV": -5.3, "upper_mark_eV": -0.9}, "Th 6d": {"electrons_per_atom": 2.5, "centre_eV": null, "lower_mark_eV": null, "upper_mark_eV": -1.5}, "Th 5f": {"electrons_per_atom": 0.5, "centre_eV": -1.95, "lower_mark_eV": -5.1, "upper_mark_eV": -0.9}, "P 3p": {"electrons_per_atom": 3.8, "centre_eV": -2.37, "lower_mark_eV": -3.5, "upper_mark_eV": -1.6}}, "states_at_the_fermi_level_per_eV_per_atom": 0.22, "mean_states_per_eV_per_atom_in_ranges_from_the_fermi_level": {"−1.5 to 0 eV": 0.19, "−0.3 to 0 eV": 0.19, "0 to 0.3 eV": 0.27, "0 to 1.5 eV": 0.52}, "shares_at_the_fermi_level_percent": {"La 5d": 57, "P 3p": 14, "Th 6d": 13, "La 4f": 7, "Th 5f": 5, "the rest": 4}, "states_at_the_fermi_level_per_eV_per_atom_of_its_element": {"La 5d": 0.32, "La 4f": 0.039, "Th 6d": 0.3, "Th 5f": 0.12, "P 3p": 0.063}}, "ground_state": {"method": "r²SCAN+rVV10", "program": "our DFT code", "energy_above_hull_meV_per_atom": 3, "magnetic_order": "none"}, "notes_on_the_results": {"notes": ["Part of La 5d lies far down, among the s bands, which pull its lower mark down to −8.7 eV, and can pull its centre too, which comes out at −2.91 eV, so neither is given as a value.", "Part of Th 6d lies far down, among the s bands, which pull its lower mark down to −9.2 eV, and can pull its centre too, which comes out at −3.20 eV, so neither is given as a value.", "Within 1.5 eV of the Fermi level the density of states, per eV and atom and averaged over about 0.1 eV, is highest (0.89) at the upper end of that range. Within 1.5 eV of the Fermi level it is lowest (0.005) at −0.90 eV."]}, "run_times": {"this_property": ["Our DFT code, r²SCAN+rVV10 single point with density of states (10 atoms, 7×7×7 k-mesh, 13×13×13 k-mesh for the density of states): 80 s on 16 vCPUs (Intel Xeon)."]}}